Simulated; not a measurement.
{"property": "binding energies and charge levels of a defect pair", "host": "α-quartz SiO₂", "formula": "SiO2", "space_group": "P3_221", "defect": "S on a site of O next to an interstitial O", "symbol": "S_O–O_i", "method": "The defects' values and the gaps are calculated by DFT, and not measured. The main ones are the hybrid HSE06's, with PBE0's and r²SCAN's beside them where those were obtained. The program is the DFT code, a plane-wave PAW code, at 420 eV, with one mean-value k-point in each supercell. In every functional the cell is held at r²SCAN's lattice, and the host's sites and the distances between them are r²SCAN's. At each charge r²SCAN relaxed many starts in the small cell (sites, bonds made or broken, spins and random moves), and the best of those in the main cell. HSE06 then relaxed the best few at the charges that might be stable, with further starts where a carrier might settle on one atom. PBE0, whose gap is wider, relaxed HSE06's lowest states again. Charged cells have Kumagai and Oba's correction (Phys. Rev. B 89, 195205), by our own code, with the static permittivity. Band edges are the perfect crystal's in the same functional, a hybrid's from a coarse mesh plus r²SCAN's change to a fine one, and they aren't shifted to the measured gap. As a check of the size, r²SCAN's lowest structures were relaxed again in the large cell. There is no spin–orbit coupling, dispersion term or vibrational energy. Each run's spin is collinear and fixed. Open shells with no net spin were tried only on dangling bonds in a covalent crystal, or where some moments had turned over by themselves. Holes on separate anions were mostly tried only with parallel spins, so their net spin is undecided.", "known_error": "Against 60 measured levels of pairs, most of them in Si and none a deep one in an oxide, this method's HSE06 missed by 0.09 eV on average and by at most 0.42, so close levels or spins may be in the wrong order, and 14 of the 60 came out metastable or at or beyond a band's edge. Against 18 measured binding energies HSE06 missed by 0.21 eV on average and by at most 0.74, nearly always binding too strongly. Other functionals' values weren't checked against measurements. Levels in wide-gap oxides and nitrides are probably less sure, since they move with the share of exact exchange. The large cell moved about 95% of r²SCAN's levels and bindings by 0.09 eV or less, though it tends to move a layered host's further. Searching 61 defects again, with three times the random moves, found a lower state in HSE06 for 5 of them, by 0.2 to 0.5 eV, and at 7 of 183 stable charges.", "definitions": "The two parts are nearest neighbours of their kinds of site, and an interstitial lies beside its partner or on an atom beside it. A binding energy is the separate parts' energy less the pair's, so it's positive where they attract. At a fixed charge the parts share it in the cheapest way that their counted states allow, which may leave a hole (h⁺) or an electron (e⁻) to the crystal. At a given Fermi level each has its own stable charge, and electrons come and go at that level. A neutral defect is the lowest of its neutral state and its charged ones with their carriers given to the crystal, at the band's edge or self-trapped. Each charge has the lowest sites, shape and spin that were found for it, so a level may join states on unlike sites. Levels are thermodynamic. Stable charges, structures and unlabelled values are HSE06's. A level at or just beyond an edge is of a localised state, and may lie inside the real gap, above all where HSE06's is too narrow. Another functional's values are for the same charges, from its own valence band, and may lie outside its own gap. They're left out where no such state was obtained in it, or its lowest isn't counted. A state isn't counted if a carrier has over 30% of its weight spread on the far half of the atoms, so shallow, hydrogen-like levels are missing, and such a donor or acceptor shows as charged across the gap. Nor is one in which the host breaks down at an extreme charge, by joining its anions with more holes than the parts bring or by further atoms leaving their sites, though most that have a milder charge's shape do count, as do most pairs with v_O at +2. Such states weren't searched in full. A state's energy is its cell's less the perfect cell's, with its electrons exchanged at the valence band's top and no reservoir for its atoms. Its nearest atoms are in Å from its middle. An atom's moment is the spin in its share of the cell, which can be a neighbour's dangling bond's. A small v is a vacancy.", "notes_with_values_in_HSE06_unless_they_name_another_method": ["Some of these results are doubtful; see the notes after them."], "band_gap_eV": {"HSE06": 7.78, "PBE0": 8.55, "r2SCAN": 6.6}, "binding_energies": {"at_fixed_charge": [{"reaction": "S_O(+1) + O_i(+1) → S_O–O_i(+2)", "doubt": "Undecided, since in HSE06 it would move by +0.7 eV with the rearranged states that aren't counted.", "binding_eV": {"HSE06": 3.33, "PBE0": 3.33, "r2SCAN": 3.16, "r2SCAN_in_the_large_cell": 3.12}}, {"reaction": "S_O(+1) + O_i(0) → S_O–O_i(+1)", "binding_eV": {"HSE06": 3.55, "PBE0": 3.55, "r2SCAN": 3.48, "r2SCAN_in_the_large_cell": 3.47}}, {"reaction": "S_O(0) + O_i(0) → S_O–O_i(0)", "binding_eV": {"HSE06": 2.73, "PBE0": 2.73, "r2SCAN": 2.71, "r2SCAN_in_the_large_cell": 2.75}}, {"reaction": "S_O(0) + O_i(-2) → S_O–O_i(-2)", "binding_eV": {"HSE06": 0.95, "PBE0": 0.96, "r2SCAN": 1.0, "r2SCAN_in_the_large_cell": 1.12}}], "by_fermi_level_in_HSE06": [{"fermi_level": "the valence band's top", "reaction": "S_O(+2) + O_i(+1) + e⁻ → S_O–O_i(+2)", "binding_eV": {"HSE06": 3.28}}, {"fermi_level": "mid-gap", "reaction": "S_O(0) + O_i(0) → S_O–O_i(0)", "binding_eV": {"HSE06": 2.73}}, {"fermi_level": "the conduction band's bottom", "reaction": "S_O(0) + O_i(-2) → S_O–O_i(-2)", "binding_eV": {"HSE06": 0.95}}], "between_neutral_defects_in_HSE06": {"binding_eV": {"HSE06": 2.73}, "with_their_carriers_in_the_crystal": []}}, "stable_charges_in_HSE06": [2, 1, 0, -2], "charge_transition_levels": [{"transition": "(+2/+1)", "above_valence_band_eV": {"HSE06": 0.89, "PBE0": 1.28, "r2SCAN": -0.04, "r2SCAN_in_the_large_cell": -0.11}, "below_conduction_band_in_HSE06_eV": 6.89}, {"transition": "(+1/0)", "above_valence_band_eV": {"HSE06": 2.37, "PBE0": 2.76, "r2SCAN": 1.55, "r2SCAN_in_the_large_cell": 1.5}, "below_conduction_band_in_HSE06_eV": 5.42}, {"transition": "(0/-2)", "above_valence_band_eV": {"HSE06": 5.24, "PBE0": 5.63, "r2SCAN": 4.3, "r2SCAN_in_the_large_cell": 4.31}, "below_conduction_band_in_HSE06_eV": 2.54}], "levels_of_metastable_charges_between": [{"transition": "(0/-1)", "above_valence_band_eV": {"HSE06": 5.49, "r2SCAN": 4.49}, "below_conduction_band_in_HSE06_eV": 2.29}, {"transition": "(-1/-2)", "above_valence_band_eV": {"HSE06": 4.98, "r2SCAN": 4.11}, "below_conduction_band_in_HSE06_eV": 2.8}], "parts_alone": {"S_O": {"stable_charges_in_HSE06": [2, 1, 0], "charge_transition_levels": [{"transition": "(+2/+1)", "above_valence_band_eV": {"HSE06": 0.05, "PBE0": 0.44, "r2SCAN": -0.95, "r2SCAN_in_the_large_cell": -1.18}, "below_conduction_band_in_HSE06_eV": 7.74}, {"transition": "(+1/0)", "above_valence_band_eV": {"HSE06": 1.55, "PBE0": 1.94, "r2SCAN": 0.78, "r2SCAN_in_the_large_cell": 0.77}, "below_conduction_band_in_HSE06_eV": 6.23}], "levels_at_or_just_beyond_an_edge_in_HSE06": [{"transition": "(0/-1)", "above_valence_band_eV": {"HSE06": 8.1, "PBE0": 8.5, "r2SCAN": 7.15, "r2SCAN_in_the_large_cell": 7.15}, "below_conduction_band_in_HSE06_eV": -0.31, "below_conduction_band_in_PBE0_eV": 0.05}]}, "O_i": {"stable_charges_in_HSE06": [1, 0, -1, -2], "charge_transition_levels": [{"transition": "(+1/0)", "above_valence_band_eV": {"HSE06": 1.12, "PBE0": 1.51, "r2SCAN": 0.28, "r2SCAN_in_the_large_cell": 0.25}, "below_conduction_band_in_HSE06_eV": 6.67}, {"transition": "(0/-1)", "above_valence_band_eV": {"HSE06": 4.13, "PBE0": 4.53, "r2SCAN": 3.1, "r2SCAN_in_the_large_cell": 3.17}, "below_conduction_band_in_HSE06_eV": 3.65}, {"transition": "(-1/-2)", "above_valence_band_eV": {"HSE06": 4.56, "PBE0": 4.95, "r2SCAN": 3.79, "r2SCAN_in_the_large_cell": 3.83}, "below_conduction_band_in_HSE06_eV": 3.22}]}}, "states": [{"method": "HSE06", "charge": 3, "stable_for_fermi_levels_eV": null, "net_spin_μB": 1, "structure": "One S lies between the sites, with 2 O at 1.61 Å. Its largest moments, in μB, are 0.64 on S and 0.15 on O.", "energy_eV": {"HSE06": -901.554}, "of_which_Kumagai_Oba_correction_eV": 3.604}, {"method": "HSE06", "charge": 2, "stable_for_fermi_levels_eV": [0.0, 0.89], "net_spin_μB": 0, "structure": "One S lies between the sites, with 3 O at 1.71 to 2.22 Å.", "energy_eV": {"HSE06": -901.935}, "of_which_Kumagai_Oba_correction_eV": 1.69, "nearest_atoms": ["S 0.00 0.00 0.00", "O -1.44 -0.90 0.21", "O 0.25 1.08 1.42", "O 1.92 1.01 -0.46"], "next_state_found": {"method": "HSE06", "higher_by_eV": {"HSE06": 0.02}, "net_spin_μB": 0, "structure": "One S lies between the sites, with 2 O at 1.68 to 1.78 Å."}}, {"method": "HSE06", "charge": 1, "stable_for_fermi_levels_eV": [0.89, 2.37], "net_spin_μB": 1, "structure": "One S lies 0.74 Å from a 2-fold site of O, with 1 O at 1.56 Å and 1 Si at 2.17 Å. Of the host's other atoms, these have drawn apart: Si–O from 1.61 to 2.60 Å. Its largest moments, in μB, are 0.68 on S and 0.21 on O.", "energy_eV": {"HSE06": -901.04}, "of_which_Kumagai_Oba_correction_eV": 0.494, "nearest_atoms": ["S 0.00 0.00 0.00", "O 0.48 1.43 -0.42", "Si -1.77 0.97 0.80", "Si 1.66 1.60 -1.63", "O -2.50 -0.30 1.37", "O 1.11 2.91 -2.32"], "next_state_found": {"method": "HSE06", "higher_by_eV": {"HSE06": 0.15}, "net_spin_μB": 1, "structure": "One S lies 0.91 Å from a 2-fold site of O, with 1 O at 1.56 Å and 1 Si at 2.18 Å. Of the host's other atoms, these have drawn apart: O–Si from 1.62 to 2.75 Å. Its largest moments, in μB, are 0.70 on S and 0.19 on O."}}, {"method": "HSE06", "charge": 0, "stable_for_fermi_levels_eV": [2.37, 5.24], "net_spin_μB": 0, "structure": "One S lies 0.98 Å from a 2-fold site of O, with 1 O at 1.67 Å and 1 Si at 2.07 Å. Of the host's other atoms, these have drawn apart: Si–O from 1.62 to 2.70 Å.", "energy_eV": {"HSE06": -898.675}, "of_which_Kumagai_Oba_correction_eV": 0, "nearest_atoms": ["S 0.00 0.00 0.00", "O -0.27 1.06 1.26", "Si 1.17 1.37 -1.00", "O 1.40 0.48 -2.32"], "next_state_found": {"method": "HSE06", "higher_by_eV": {"HSE06": 0.13}, "net_spin_μB": 0, "structure": "One S lies 0.86 Å from a 2-fold site of O, with 1 O at 1.66 Å and 1 Si at 2.07 Å. Of the host's other atoms, these have drawn apart: Si–O from 1.61 to 2.61 Å."}}, {"method": "HSE06", "charge": -1, "stable_for_fermi_levels_eV": null, "net_spin_μB": 1, "structure": "One S lies between the sites, with 1 Si at 2.09 Å and 1 O at 2.39 Å. One O lies between the sites, with 2 Si at 1.59 to 1.78 Å. A 2-fold site of O is empty, 1.26 Å from the S and 1.15 Å from the O. Those two atoms are 2.39 Å apart. Its largest moments, in μB, are 0.73 on S and 0.19 on O.", "energy_eV": {"HSE06": -893.181}, "of_which_Kumagai_Oba_correction_eV": 0.229}, {"method": "HSE06", "charge": -2, "stable_for_fermi_levels_eV": [5.24, 7.78], "net_spin_μB": 0, "structure": "One Si lies between the sites, with 4 O at 1.58 to 1.62 Å. One S lies 0.70 Å from a 2-fold site of O, with 1 Si at 1.97 Å. One O lies between the sites, with 2 Si at 1.58 to 1.74 Å. A 4-fold site of Si is empty, 1.28 Å from the Si, 1.89 Å from the S and 2.86 Å from the O.", "energy_eV": {"HSE06": -888.199}, "of_which_Kumagai_Oba_correction_eV": 1.031, "nearest_atoms": ["Si -0.62 0.30 0.19", "S 2.05 -1.03 -0.81", "O -1.89 0.85 0.96", "O 0.65 1.05 0.78", "O -0.57 -1.29 0.51", "O -0.74 0.50 -1.42", "Si -3.21 1.88 1.40", "Si 3.03 0.03 -2.16", "O -2.23 -1.26 2.58"], "next_state_found": {"method": "HSE06", "higher_by_eV": {"HSE06": 0.11}, "net_spin_μB": 0, "structure": "One Si lies between the sites, with 4 O at 1.59 to 1.63 Å. One S lies 0.58 Å from a 2-fold site of O, with 1 Si at 1.97 Å. One O lies between the sites, with 2 Si at 1.59 to 1.75 Å. A 4-fold site of Si is empty, 1.32 Å from the Si, 1.73 Å from the S and 2.90 Å from the O."}}], "search": {"charges_tried": [-4, -3, -2, -1, 0, 1, 2, 3, 4], "r2SCAN_relaxations_in_the_small_cell": 605, "r2SCAN_relaxations_in_the_main_cell": 77, "HSE06_relaxations": 37}, "host_crystal": {"lattice": "relaxed in r²SCAN", "primitive_cell_Å": ["4.9208 0.0000 0.0000", "-2.4604 4.2615 0.0000", "0.0000 0.0000 5.4165"], "atoms_Å": ["Si 2.3079 0.0000 3.6110", "Si -1.1539 1.9987 1.8055", "Si 1.3064 2.2628 0.0000", "O -1.0889 3.1153 2.9720", "O 0.3069 1.7608 1.1665", "O 0.7820 3.6469 4.7775", "O 3.2424 0.6146 2.4444", "O 1.3715 1.1462 4.2499", "O 2.7673 2.5007 0.6389"], "static_permittivity_in_r2SCAN_xx_yy_zz": [4.4, 4.4, 4.6], "supercells": {"small": {"atoms": 72, "nearest_image_Å": 10.1}, "main": {"atoms": 144, "nearest_image_Å": 13, "matrix": [[-2, 1, 0], [-2, -3, 0], [2, 1, 2]], "k_point": [0.23, -0.23, -0.25]}, "large": {"atoms": 288, "nearest_image_Å": 16.9}}}, "notes_on_the_results": {"notes_with_values_in_HSE06_unless_they_name_another_method": ["S_O–O_i(+2) is simply an interstitial S, since the O has taken the site back, so its binding is the gain from that exchange.", "S_O–O_i(+2) has a state in which atoms of the host have joined or left their sites, which isn't counted, whether the host or a guest holds the further holes. It would lie under the less positive charges for a Fermi level below 1.56 eV. The state that is given lies 0.66 eV above it.", "S_O–O_i(+3) has a state in which atoms of the host have joined or left their sites, which isn't counted, whether the host or a guest holds the further holes. It would lie under the less positive charges for a Fermi level below 1.06 eV.", "S_O–O_i(+4) has a state in which atoms of the host have joined or left their sites, which isn't counted, whether the host or a guest holds the further holes. It would lie under the less positive charges for a Fermi level below 0.70 eV.", "S_O(+2) moves, in r²SCAN, by +0.23 eV in the large cell, so its energy isn't converged with the size.", "As the cell gives it, S_O would also take the charge -2 within 0.3 eV of the conduction band. That isn't counted, as those electrons may be the host's own, and so may those of any level as near to that band.", "S_O(-2) has a state in which atoms of the host have left their sites to take the further electrons, which isn't counted. It would lie under the more positive charges for a Fermi level above 7.66 eV.", "S_O(+2) has a state in which atoms of the host have joined or left their sites, which isn't counted, whether the host or a guest holds the further holes. It would lie under the less positive charges for a Fermi level below 0.45 eV. The state that is given lies 0.40 eV above it.", "S_O(+3) has a state in which atoms of the host have joined or left their sites, which isn't counted, whether the host or a guest holds the further holes. It would lie under the less positive charges for a Fermi level below 0.45 eV.", "S_O(+4) has a state in which atoms of the host have joined or left their sites, which isn't counted, whether the host or a guest holds the further holes. It would lie under the less positive charges for a Fermi level below 0.17 eV.", "O_i(+2) has a state in which atoms of the host have joined or left their sites to take the further holes, which isn't counted. It would lie under the less positive charges for a Fermi level below 0.49 eV."]}, "run_times": ["search of many r²SCAN relaxations, four at a time, in the small cell, 13 runs (72 to 73 atoms): 635 to 1,523 s each on 16 vCPUs (AMD EPYC).", "r²SCAN relaxation, in the main cell, 78 runs: 29 to 441 s each on 8 vCPUs (AMD EPYC, Intel Xeon).", "HSE06 band edges, in the primitive cell (9 atoms): 14 s on 32 vCPUs (AMD EPYC).", "r²SCAN band edges, in the primitive cell, 2 runs (9 atoms): 5 to 16 s each on 32 vCPUs (AMD EPYC).", "HSE06 relaxation, in the main cell, 37 runs: 5 to 20 s each on one H100.", "r²SCAN relaxation, in the large cell: 27 s on 32 vCPUs (AMD EPYC).", "r²SCAN relaxation, in the large cell, 4 runs: 6 to 9 s each on one H100.", "PBE0 relaxation, in the main cell, 5 runs: 5 to 7 s each on one H100.", "PBE0 band edges, in the primitive cell (9 atoms): 12 s on 32 vCPUs (AMD EPYC)."]}